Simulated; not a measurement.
{"formula": "Cs2Ni3PdF12", "space_group": "R-3m", "property": "effective masses", "method": {"name": "r²SCAN+U without spin–orbit coupling or phonons, as the bare bands' conductivity masses, averaged over each edge's carriers at 300 K", "program": "The DFT code and BoltzTraP2 26.3.1"}, "notes": ["A carrier's mass is the harmonic mean over directions.", "The distance to the next band is the least at one k-point, among the states within 0.1 eV of the edge.", "The masses are averaged over magnetic domains.", "A density-of-states mass is that of one band with both spins which would hold as many carriers.", "The moments are held in their order, which a real crystal may have lost at 300 K. Another order, even of nearly the same energy, can halve or double a heavy mass.", "Values are capped at 50 mₑ. A heavier mass is only rough, and the interpolation's noise can make it far too light.", "These masses can depend strongly on the U, and with the same U two codes differed by a quarter in one of our tests. Real carriers in such a crystal may hop as small polarons, which are left out.", "Coordinates of k are in the reciprocal axes of the conventional cell.", "The remaining notes are on the crystal's structure and ground state.", "In our tests on five chlorides and bromides, the gap in r²SCAN with a U was up to 1.5 eV too narrow. We have tested no fluoride, whose gap may be several eV too narrow.", "r²SCAN+U can choose the wrong magnetic order, or give one to a crystal that really has none."], "caution": "Some of these results are doubtful; see the notes after them.", "structure": {"cell": {"a": 7.281, "c": 18.194}, "sites": [["Cs", "6c", 0, 0, 0.3866], ["Ni", "9d", 0.5, 0, 0.5], ["Pd", "3a", 0, 0, 0], ["F", "18h", 0.1286, 0.8714, 0.9428], ["F", "18h", 0.1306, 0.8694, 0.1907]], "relaxed_in": "r²SCAN+U (U = 2.4 eV on Ni)", "starting_structure": "a calculated one from the Alexandria database"}, "values": {"electron_mass_mₑ": 7.7, "electron_masses_by_direction_mₑ": {"in the ab plane": 14, "along c": 4.2}, "electron_density_of_states_mass_mₑ": 13, "effective_density_of_conduction_states_at_300_K_per_cm3": 1.2e+21, "conduction_bottom_at": "zone-boundary point k = (0.5, 0, 0.5)", "distance_to_the_next_conduction_band_of_its_spin_eV": 0.0, "distance_to_the_conduction_bottom_of_the_other_spin_eV": 0.02, "hole_mass_mₑ": 3.0, "hole_masses_by_direction_mₑ": {"in the ab plane": 2.0, "along c": "over 50"}, "hole_density_of_states_mass_mₑ": 3.2, "effective_density_of_valence_states_at_300_K_per_cm3": 1.4e+20, "valence_top_at": "zone-boundary point k = (0, 0, 1.5)", "distance_to_the_next_valence_band_of_its_spin_eV": 0.26, "distance_to_the_valence_top_of_the_other_spin_eV": 0.23}, "ground_state": {"method": "r²SCAN+U", "program": "dft", "energy_above_hull_meV_per_atom": 38, "magnetic_order": "ferrimagnetic", "kind_of_order_is_decided_in_this_method": false}, "notes_on_the_results": {"notes": ["The conduction band comes within 0.02 eV of its bottom at the zone-boundary point k = (0, 0, 1.5) too.", "Holes, whose edge lies at the zone-boundary point k = (0, 0, 1.5): 2.03 mₑ in the ab plane and 130 along c, with a harmonic mean of 3.02. Their density-of-states mass, that of one band with both spins which would hold as many carriers as all their valleys do, is 3.17 mₑ. At the edge's own wavevector, the next band of its spin lies 0.35 eV lower. Among the states within 0.1 eV of the edge, that vertical distance falls to about 0.26 eV. The other spin's edge lies about 0.23 eV lower.", "The gap of these bands, 0.80 eV, is well under HSE06's, 1.83, but HSE06 can overstate the gaps of such compounds, so either may be the nearer.", "The remaining notes are on the crystal's structure and ground state.", "The magnetic order is undecided, since the lowest states are too close to rank with confidence.", "A non-collinear magnetic order, of which none was calculated, is likely to be lower."], "on_the_method": {"known_error": "We have no test on magnets or on bands as narrow as its electrons' and holes', whose masses depend strongly on the functional and the U, and whose real carriers often hop as small polarons."}}, "run_times": {"this_property": ["r²SCAN+U single point with band energies, 5 runs (18 atoms, 150 k-points, spin-polarised): from 30 s (bands at 68 k-points) to 92 s (bands at 262 k-points) on 16 vCPUs, summing to 5.4 min.", "BoltzTraP2, band interpolation and Boltzmann transport (18 atoms, 8 bands, 588 irreducible k-points): 8 s on 4 vCPUs (AMD EPYC).", "Together these used 87 vCPU-minutes."]}}